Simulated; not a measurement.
{"title": "Ta dissolved in Al₃Sc", "series": ["Guests in Al₃Sc, on the Al site", "Guests in Al₃Sc, on the Sc site", "Ta in intermetallic compounds, on a host atom's site"], "method": "Plane-wave PAW DFT in our DFT code, in a neutral periodic cell of the ideal crystal, of fixed size, at 0 K, with no zero-point energy or spin–orbit coupling. The learned potential PET-OMat-S 1.0 proposed starting structures, and gives none of the values. r²SCAN relaxed them with quicker settings: a 2×2×2 k-mesh, a smearing of 0.2 eV, coarser grids, larger cores for a host's late metals, and plane waves that fade out around 390 eV. r²SCAN's energies are single points at those structures, on a 6×6×6 mesh (interpolated from a coarser one) with that cutoff at 390 eV and a search for lower electronic and magnetic states, and are extrapolated from a smearing of 0.1 eV to none. PBEsol, RPBE and optB86b-vdW gave single points on the coarse mesh, with spin only where r²SCAN has moments and with those structures stretched to each one's own lattice, and take r²SCAN's correction for the mesh. Tantalum has 13 valence electrons.", "definitions": "A solution energy is that of putting one guest atom in the crystal, and is positive where that costs energy. The guest comes from body-centred cubic Ta. A removed host atom goes to a reservoir at either of two limits. Each is where the host meets that pure element (face-centred cubic Al; hexagonal close-packed Sc) or, if that comes first, where the other element's vacancies cost nothing. Each method has its own limits, which are named as in r²SCAN. These are outer bounds, which ignore antisites, the host's other compounds and any that the guest would form. A relaxation volume is by how much the defect would swell a free crystal, from the cell's pressure. The strain energy is roughly what that swelling would take off the solution energy, and hasn't been taken off. A route's highest saddle includes the making of any vacancy, and so is its activation energy in equilibrium, along its easiest direction. Routes and sites that aren't listed aren't compared, and may be lower.", "known_errors": "These solution energies haven't been checked against measurements. In compounds, activation energies were on average 51% off the measured ones, and 9 of 10 were too high. That misses our mark for the values. In tests, a final mesh 1.6 times as dense moved 9 solution energies by 0.03 eV on average (0.9% of their size, and 0.06 eV at most). Cells of twice the size moved 15 solution energies by 0.05 eV on average (1.4% of their size, and 0.19 eV at most). VASP in our DFT code's place moved 9 solution energies by 0.01 eV on average (0.3% of their size, and 0.03 eV at most).", "doubts": ["Some of these results are doubtful; see the notes after them."], "host": {"name": "Al₃Sc", "structure": "Cu₃Au type", "space_group": "Pm-3m (221)", "r²SCAN lattice constants, Å": [4.087, 4.087, 4.087], "r²SCAN bulk modulus, GPa": 94, "supercell": "108 sites, at least 12.26 Å from their images", "formation energy, eV per atom": {"r²SCAN": -0.49, "PBEsol": -0.47, "RPBE": -0.44, "optB86b-vdW": -0.48}, "r²SCAN mean Bader charges, e": {"Al": -0.42, "Sc": 1.25}, "r²SCAN chemical potentials, in eV from the pure elements'": {"Al-rich": {"Al": 0.0, "Sc": -1.96}, "Sc-rich": {"Al": -0.65, "Sc": 0.0}}}, "sites": {"on the Al site": {"solution energy, eV": {"against pure Al": {"r²SCAN": 1.23, "PBEsol": 1.28, "RPBE": 1.13, "optB86b-vdW": 1.26}, "Al-rich": {"r²SCAN": 1.23, "PBEsol": 1.28, "RPBE": 1.13, "optB86b-vdW": 1.26}, "Sc-rich": {"r²SCAN": 0.58, "PBEsol": 0.65, "RPBE": 0.55, "optB86b-vdW": 0.62}}, "agreement": "r²SCAN, PBEsol, RPBE and optB86b-vdW put its value against pure Al from 1.13 to 1.28 eV, a spread of 12% of r²SCAN's value.", "in r²SCAN": {"guest's nearest atoms' distances, Å": {"Al": [2.82, 2.82, 2.82, 2.82, 2.82, 2.82, 2.82, 2.82], "Sc": [2.95, 2.95, 2.95, 2.95]}, "guest's Bader charge, e": -0.74, "guest's Bader volume, Å³": 22.7, "guest's moment, μB": 0.0, "relaxation volume, Å³": 7.1, "those distances in the perfect crystal, Å": {"Al": [2.89, 2.89, 2.89, 2.89, 2.89, 2.89, 2.89, 2.89], "Sc": [2.89, 2.89, 2.89, 2.89]}, "guest's distance from the site, Å": 0.0, "largest move of a host atom, Å": 0.08, "strain energy of the fixed cell, eV": 0.01, "atoms around the guest (x y z from it, Å)": "Al 0.00 1.97 -2.01; Al -1.98 0.00 -2.01; Al 0.00 1.97 2.01; Al -1.97 0.00 2.01; Al 1.98 0.00 -2.01; Al 0.00 -1.98 -2.01; Al 1.98 0.00 2.01; Al 0.00 -1.98 2.01; Sc -2.08 2.08 0.00; Sc 2.08 2.08 0.00; Sc -2.08 -2.08 0.00; Sc 2.08 -2.08 0.00"}}, "on the Sc site": {"solution energy, eV": {"against pure Sc": {"r²SCAN": 1.06, "PBEsol": 1.14, "RPBE": 1.04, "optB86b-vdW": 1.21}, "Al-rich": {"r²SCAN": -0.9, "PBEsol": -0.75, "RPBE": -0.71, "optB86b-vdW": -0.71}, "Sc-rich": {"r²SCAN": 1.06, "PBEsol": 1.14, "RPBE": 1.04, "optB86b-vdW": 1.21}}, "agreement": "r²SCAN, PBEsol, RPBE and optB86b-vdW put its value against pure Sc from 1.04 to 1.21 eV, a spread of 16% of r²SCAN's value.", "in r²SCAN": {"guest's nearest atoms' distances, Å": {"Al": [2.86, 2.86, 2.86, 2.86, 2.86, 2.86, 2.86, 2.86, 2.86, 2.86, 2.86, 2.86]}, "guest's Bader charge, e": -0.63, "guest's Bader volume, Å³": 22.7, "guest's moment, μB": 0.0, "relaxation volume, Å³": -7.6, "those distances in the perfect crystal, Å": {"Al": [2.89, 2.89, 2.89, 2.89, 2.89, 2.89, 2.89, 2.89, 2.89, 2.89, 2.89, 2.89]}, "guest's distance from the site, Å": 0.0, "largest move of a host atom, Å": 0.03, "strain energy of the fixed cell, eV": 0.01, "atoms around the guest (x y z from it, Å)": "Al -2.02 -2.02 0.00; Al 0.00 -2.02 2.02; Al 2.02 -2.02 0.00; Al -2.02 0.00 2.02; Al 2.02 0.00 2.02; Al 0.00 -2.02 -2.02; Al -2.02 0.00 -2.02; Al -2.02 2.02 0.00; Al 0.00 2.02 2.02; Al 2.02 0.00 -2.02; Al 2.02 2.02 0.00; Al 0.00 2.02 -2.02"}}}, "compared": {"Al-rich": {"lowest of these sites": {"r²SCAN": "Sc site", "PBEsol": "Sc site", "RPBE": "Sc site", "optB86b-vdW": "Sc site"}, "each route's highest saddle over the guest on its lowest site, eV": {"by Al vacancies": {"r²SCAN": 5.09, "PBEsol": 4.94, "RPBE": 4.55, "optB86b-vdW": 4.76}}}, "Sc-rich": {"lowest of these sites": {"r²SCAN": "Al site", "PBEsol": "Al site", "RPBE": "Al site", "optB86b-vdW": "Al site"}, "each route's highest saddle over the guest on its lowest site, eV": {"by Al vacancies": {"r²SCAN": 2.31, "PBEsol": 2.28, "RPBE": 2.13, "optB86b-vdW": 2.15}}}}, "notes_on_the_results": {"doubts": ["The route by Al vacancies has doubts, which its own record lists."]}, "run_times": ["r²SCAN relaxation of the perfect supercell, in our DFT code (108 atoms): 33 s on 16 vCPUs (AMD EPYC).", "r²SCAN single points at the full cutoff, on the fine mesh with a search for lower electronic states, and on the coarse mesh, in our DFT code, 3 runs (108 atoms): 447 to 515 s each on 16 vCPUs (AMD EPYC).", "single points in PBEsol, RPBE, optB86b-vdW, in our DFT code, 3 runs (108 atoms): 71 to 112 s each on 8 vCPUs (AMD EPYC).", "relaxations of a reference crystal or molecule in each functional, in our DFT code, 8 runs (1 to 4 atoms): 5 to 13 s each on 8 vCPUs (AMD EPYC).", "a search for single sites' forms with the learned potential PET-OMat-S 1.0, which only proposes structures, 2 runs (108 atoms): 36 to 55 s each on 4 vCPUs (AMD EPYC).", "r²SCAN relaxations of one site, in our DFT code, 2 runs (108 atoms): 138 to 164 s each on 8 vCPUs (AMD EPYC)."]}